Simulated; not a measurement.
{"formula": "VCrFe2", "space_group": "Cmm2", "property": "electric field gradients and quadrupole couplings", "method": {"name": "r²SCAN", "program": "dft", "known_error": "In our tests on 74 crystals, none a known magnet or with a U, 83 quadrupole couplings lay typically 10% from the measured ones, but small ones can be far off, and in four salts with nearly degenerate d orbitals Fe's Mössbauer splittings were mostly 1.6 to 3 times too large."}, "notes": ["The gradients are for atoms at rest. Vzz is the tensor's principal value of largest size. A coupling is the size of eQVzz/h, for the isotope's tabulated quadrupole moment Q (Stone, IAEA, INDC(NDS)-0833, 2021). A site's number counts its element's sites in the structure's order.", "The gradients are those of the magnetic state, whose order, uneven filling of the orbitals or slight distortion can give a site a gradient or an asymmetry that the structure's symmetry forbids. Where it makes a site's atoms differ, the largest is given. An NQR line leaves out the hyperfine field of that order, which would split it.", "The remaining notes are on the crystal's structure and ground state.", "r²SCAN puts the magnetic metals Cr, Fe and Co too low in energy beside many of their compounds, so one that has been made can seem unstable, most of all where that element is among its competing phases.", "r²SCAN can give a metal moments that are too large, or that the real one lacks, and can choose the wrong order."], "caution": "Some of these results are doubtful; see the notes after them.", "values": {"sites": {"V": {"Vzz_1e21_V_per_m2": 1.93, "asymmetry": 0.03, "Vzz_axis": "along b", "isotope": "51V", "quadrupole_coupling_size_MHz": 2.43, "highest_NQR_line_MHz": 0.521}, "Cr": {"Vzz_1e21_V_per_m2": -0.55, "asymmetry": 0.53, "isotope": "53Cr", "quadrupole_coupling_size_MHz": 1.99, "highest_NQR_line_MHz": 1.04}, "Fe1": {"Vzz_1e21_V_per_m2": 0.99, "asymmetry": 0.94}, "Fe2": {"Vzz_1e21_V_per_m2": 1.45, "asymmetry": 0.97}}}, "structure": {"cell": {"a": 2.904, "b": 3.997, "c": 8.118}, "sites": [["V", "2a", 0, 0, 0], ["Cr", "2b", 0, 0.5, 0.2545], ["Fe", "2a", 0, 0, 0.4995], ["Fe", "2b", 0, 0.5, 0.744]], "relaxed_in": "r²SCAN", "starting_structure": "a calculated one from the Alexandria database"}, "ground_state": {"method": "r²SCAN", "program": "dft", "energy_above_hull_meV_per_atom": 159, "magnetic_order": "antiferromagnetic"}, "notes_on_the_results": {"notes": ["By Löwdin's projections, V's d orbitals hold 4.03 electrons, and dxy + dx²−y² − (dxz + dyz)/2 − dz² is −0.14, with z along the axis of Vzz. These counts move charge from anions to cations, so they compare only between sites with like neighbours, and to about 0.03 electron. A positive imbalance makes Vzz more positive, but uneven p orbitals, which aren't counted, often outweigh it.", "At Cr, Fe1 and Fe2, a coarser mesh of k-points may change the gradient by up to a quarter, or by 0.04 × 10²¹ V/m² where it is small.", "Where the asymmetry is near 1, Vzz's sign and axis say little."]}, "run_times": {"this_property": ["r²SCAN single point with electric field gradients, 2 runs (8 atoms, spin-polarised): 2.3 min (4,624 k-points) and 5.0 min (1,936 k-points) on 16 vCPUs.", "r²SCAN single point (8 atoms, 2,304 k-points, spin-polarised): 80 s on 16 vCPUs (AMD EPYC).", "Together these used 2.3 vCPU-hours."]}}